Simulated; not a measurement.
{"formula": "Mg3BeAl8O16", "space_group": "P6_3mc", "property": "band gap under pressure", "method": {"name": "r²SCAN, from cells of slightly less and more volume with the shape and atoms relaxed, at 0 K", "program": "dft", "known_error": "In our tests of r²SCAN on nine mostly stiff crystals without moments, the gap's dE/d ln V was on average 1.0 eV from the measured one and its dE/dP 7 meV per GPa, though a soft crystal's error per GPa can be many times that."}, "notes": ["The remaining notes are on the crystal's structure and ground state.", "The gap in r²SCAN is typically 20 to 30% too narrow, by our tests."], "caution": "The crystal's structure or ground state is in some doubt; see the notes after the results.", "structure": {"cell": {"a": 5.68, "c": 18.323}, "sites": [["Mg", "2a", 0, 0, 0], ["Mg", "2a", 0, 0, 0.2008], ["Mg", "2b", "1/3", "2/3", 0.2665], ["Be", "2b", "1/3", "2/3", 0.0038], ["Al", "2b", "1/3", "2/3", 0.4506], ["Al", "2b", "1/3", "2/3", 0.733], ["Al", "6c", 0.1669, 0.8331, 0.8609], ["Al", "6c", 0.4984, 0.5016, 0.1066], ["O", "2a", 0, 0, 0.3088], ["O", "2b", "1/3", "2/3", 0.1615], ["O", "2b", "1/3", "2/3", 0.5483], ["O", "2b", "1/3", "2/3", 0.9165], ["O", "6c", 0.1618, 0.8382, 0.4175], ["O", "6c", 0.1853, 0.8147, 0.0476], ["O", "6c", 0.1857, 0.8143, 0.6657], ["O", "6c", 0.4807, 0.5193, 0.8003]], "relaxed_in": "r²SCAN", "starting_structure": "a measured one from the Crystallography Open Database"}, "values": {"gap_slope_with_pressure_meV_per_GPa": 49.0, "gap_slope_with_log_volume_eV": -10.0, "least_direct_gap_slope_with_log_volume_eV": -10.0, "hydrostatic_bulk_modulus_GPa": 204}, "ground_state": {"method": "r²SCAN", "program": "dft", "energy_above_hull_meV_per_atom": 0, "band_gap_eV": 6.28, "magnetic_order": "none"}, "notes_on_the_results": {"notes": ["With 2% less and more volume (steps of 0.02 in ln V), and the shape and atoms relaxed, the pressure changes by +4.25 and −3.92 GPa, which is a bulk modulus of 204 GPa. Each 1% of volume changes a by 0.34% and c by 0.32%.", "The r²SCAN gap changes by +202 meV when squeezed and by −198 meV when stretched, so dE/d ln V is −10.00 eV and dE/dP is 49.0 meV per GPa.", "The gap stays direct, so the least direct gap has nearly the same slope.", "The remaining notes are on the crystal's structure and ground state.", "Learned potentials relaxed some other structures of this formula and put them higher, and DFT didn't calculate them, so one may still be lower."]}, "run_times": {"this_property": ["r²SCAN relaxation in a fixed cell, 5 runs (56 atoms, 98 k-points): from 21 s (1 step) to 97 s (5 steps) on 16 vCPUs, summing to 4.5 min.", "r²SCAN single point with band energies, 3 runs (56 atoms, 32 k-points, bands at 20 k-points): 17 to 33 s each on 16 vCPUs, summing to 77 s.", "Together these used 92 vCPU-minutes."]}}